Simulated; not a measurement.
{"formula": "Sr2ErReO6", "space_group": "Fm-3m", "property": "electric field gradients and quadrupole couplings", "method": {"name": "r²SCAN", "program": "our DFT code", "known_error": "In our tests on 74 crystals, none a known magnet or with a U, 83 quadrupole couplings lay typically 10% from the measured ones, but small ones can be far off, and in four salts with nearly degenerate d orbitals Fe's Mössbauer splittings were mostly 1.6 to 3 times too large."}, "notes": ["The gradients are for atoms at rest. Vzz is the tensor's principal value of largest size. A coupling is the size of eQVzz/h, for the isotope's tabulated quadrupole moment Q (Stone, IAEA, INDC(NDS)-0833, 2021).", "Spin–orbit coupling is left out, which can move the gradients at and beside Re. In our tests it moved some heavy elements' by next to nothing, and Bi's in Bi₂Se₃ by over half.", "The gradients are those of the magnetic state, whose order, uneven filling of the orbitals or slight distortion can give a site a gradient or an asymmetry that the structure's symmetry forbids. Where it makes a site's atoms differ, the largest is given. An NQR line leaves out the hyperfine field of that order, which would split it.", "In our tests on five metals of lanthanides with 4f in the core, each relaxed in both codes, our DFT code's and VASP's gradients at atoms other than the lanthanide and Pt differed by up to a quarter, and small ones and their asymmetries by more.", "Any hyperfine field from the 4f moments of Er is left out.", "The remaining notes are on the crystal's structure and ground state.", "Er is calculated as trivalent, with its 4f electrons held in the core, so their moment and levels are left out. Its PAW file is pslibrary's, regenerated with an added f projector that was set by agreement with VASP.", "Without a U, r²SCAN can turn an insulating oxide or halide with moments into a metal.", "The ground state's values with spin–orbit coupling are our DFT code's without it, plus the changes that VASP finds in r²SCAN, since our DFT code can't add it with our PAW files that hold 4f electrons in the core.", "The magnetic orders were compared without spin–orbit coupling, which is strong on Re, and can change which is lowest.", "r²SCAN can give a metal moments that are too large, or that the real one lacks, and can choose the wrong order."], "caution": "The crystal's structure or ground state is in some doubt; see the notes after the results.", "structure": {"cell": {"a": 8.225}, "sites": [["Sr", "8c", 0.25, 0.25, 0.25], ["Er", "4a", 0, 0, 0], ["Re", "4b", 0.5, 0.5, 0.5], ["O", "24e", 0.2632, 0, 0]], "relaxed_in": "r²SCAN", "starting_structure": "a calculated one from the Materials Project"}, "values": {"sites": {"Sr": {"Vzz_1e21_V_per_m2": 0.0}, "Er": {"Vzz_1e21_V_per_m2": 0.0}, "Re": {"Vzz_1e21_V_per_m2": 0.0}, "O": {"Vzz_1e21_V_per_m2": 1.29, "asymmetry": 0.0, "Vzz_axis": "along ⟨100⟩ (along its bonds to Er and Re)", "isotope": "17O", "quadrupole_coupling_size_MHz": 0.796, "highest_NQR_line_MHz": 0.239}}}, "ground_state": {"method": "r²SCAN", "program": "our DFT code", "energy_above_hull_meV_per_atom": 44, "magnetic_order_without_4f_moments": "ferromagnetic", "kind_of_order_is_decided_in_this_method": false}, "notes_on_the_results": {"notes": ["Among the atoms of O, Vzz lies along 3 different directions.", "By Löwdin's projections, O's p orbital along the axis of Vzz holds 1.61 electrons, and the two across it 1.68 each on average. These counts move charge from anions to cations, so they compare only between sites with like neighbours, and to about 0.03 electron. In our tests an imbalance of under 0.2 electron followed the gradient poorly.", "The remaining notes are on the crystal's structure and ground state.", "The magnetic order is undecided, since the lowest states are too close to rank with confidence.", "The Re ions lie on a symmetry axis and, by a rough count from the net moment, may have their d level partly filled. Uniform strains that split it led to no clearly lower state, but no run started from a Jahn–Teller distortion that alternates from ion to ion. So r²SCAN could have missed a gap that needs such a distortion, or an order of the orbitals or charges.", "Spin–orbit coupling takes the ground state's density of states at the Fermi level from 0.33 to 0.21 per eV per atom."]}, "run_times": {"this_property": ["Our DFT code, r²SCAN single point with electric field gradients, 2 runs (10 atoms, spin-polarised): 10 s (11×11×11 k-mesh) and 19 s (14×14×14 k-mesh) on 16 vCPUs (AMD EPYC).", "Our DFT code, r²SCAN single point (10 atoms, 9×9×9 k-mesh, spin-polarised): 12 s on 4 vCPUs (AMD EPYC).", "Together these used 8.5 vCPU-minutes."]}}